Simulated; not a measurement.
{"formula": "Ta3Fe", "space_group": "P4/mmm", "property": "magnetic moments under pressure", "method": {"name": "r²SCAN, from cells of slightly less and more volume with the shape and atoms relaxed, at 0 K", "program": "dft", "known_error": "In our tests of r²SCAN on three strongly magnetic metals, the net moment's fall with pressure was within 12% of the measured one in two of them, but three times too small in YFe₂, and in 29 crystals whose d ln m/d ln V was 1 or more, another meta-GGA found no magnetic order in half, and typically differed by a factor of two in the rest."}, "notes": ["The values leave out spin–orbit coupling.", "The remaining notes are on the crystal's structure and ground state.", "r²SCAN puts the magnetic metals Cr, Fe and Co too low in energy beside many of their compounds, so one that has been made can seem unstable, most of all where that element is among its competing phases.", "r²SCAN can give a metal moments that are too large, or that the real one lacks, and can choose the wrong order."], "caution": "The crystal's structure or ground state is in some doubt; see the notes after the results.", "values": {"log_moment_slope_with_log_volume": 2.56, "hydrostatic_bulk_modulus_GPa": 200}, "structure": {"cell": {"a": 3.167, "c": 6.493}, "sites": [["Ta", "1a", 0, 0, 0], ["Ta", "2h", 0.5, 0.5, 0.268], ["Fe", "1b", 0, 0, 0.5]], "relaxed_in": "r²SCAN", "starting_structure": "a calculated one from the Alexandria database"}, "ground_state": {"method": "r²SCAN", "program": "dft", "energy_above_hull_meV_per_atom": 44, "magnetic_order": "antiferromagnetic"}, "notes_on_the_results": {"notes": ["With 2% less and more volume (steps of 0.02 in ln V), and the shape and atoms relaxed, in the same magnetic order, the pressure changes by +4.16 and −3.82 GPa, which is a bulk modulus of 200 GPa. Each 1% of volume changes a by 0.30% and c by 0.40%.", "The integral of the spin density's size, which is 0.69 μB per atom, changes by −5.10% when squeezed and by +5.12% when stretched, so d ln m/d ln V is 2.56.", "The remaining notes are on the crystal's structure and ground state.", "Learned potentials relaxed some other structures of this formula and put them higher, and DFT didn't calculate them, so one may still be lower."]}, "run_times": {"this_property": ["r²SCAN relaxation in a fixed cell, 7 runs (8 atoms, 676 k-points, spin-polarised): from 15 s (2 steps) to 43 s (3 steps) on 16 vCPUs, summing to 3.2 min."]}}